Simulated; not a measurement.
{"material": "amorphous SiO₂/largely crystalline HfO₂ with an oxide layer of 50% Ge and 50% Li, at 3.6×10¹⁴ cations/cm²", "family": "thinner and thicker dipole layers between amorphous silica and largely crystalline hafnia", "design": {"dopant": "Li", "codopant": "Ge", "share": 50, "cations": 4}, "added_cations_1e14_per_cm2": {"Ge": 1.81, "Li": 1.81}, "method": "Learned potentials made this structure. NEP89 quenched the two films, and PET-MAD relaxed them, and then, with every mass set to 25 u, melted the middle of the stack at 5000 K, held it at 3200 K for 4.5 ps, cooled it to 1400 K in 9 ps and then to 100 K, and relaxed it. r²SCAN at 500 eV (PAW, Γ point, dipole correction) then relaxed it for up to 12 steps, towards 0.12 eV/Å. Atoms tagged 0 stayed where the potentials put them, and those tagged 2 moved as one body. The undoped stacks' and crystalline oxides' values were calculated beforehand in the DFT code, with the same PAW files. A threshold shift is the vacuum step of a blank, which is the same stack with a layer of HfO₂, less this stack's. The blank's layer has as many cations as this one. What HSE06 adds to the blank is taken from a blank with eight. No cell was tested for whether bonds still join the silica to the hafnia.", "check_against_measurements": "At this dose the method failed its check. With La, Al and Y, mean shifts from the blank were 0.165 V off, where predicting no shift gives 0.166, though the three came out in the measured order. From the stack with no layer, which wasn't the check's zero, they were 0.05 V off. The measured values were interpolated or scaled from other doses, and the other elements and quantities are unchecked at this one. No measured shift was compared for Ge. No measured shift was compared for Li.", "limits": "There is no silicon channel, gate metal or fixed charge, and the layer was put at the interface by hand. The potentials have no explicit long-range electrostatics. PET-MAD's energies favour large dipoles more than r²SCAN's do, so it probably exaggerates differences between layers. The slab's free faces can set its gap. The melt's height is fixed by an assumed volume for each oxide, which the added thickness mostly repeats.", "note": "This is one small glass. Its step scatters from glass to glass by 0.6 to 1.2 V, depending on the layer, so only the mean of many is a prediction. A state's shares are as the DFT code divides it among the atoms, and another division would give other shares.", "zero_of_the_shifts": "The blank only adds HfO₂ to HfO₂, which should shift nothing, yet its vacuum step lies 0.21 ± 0.05 V from that of the stack with no layer, for an unknown cause. So the zero of these shifts is unsure by about that much, and those from the blank were mostly more negative than the measured ones.", "threshold_shift_of_all_cells_V": {"mean": -0.476, "standard_error": 0.076, "cells": 126, "mean_from_the_stack_with_no_layer": -0.257}, "r2SCAN": {"vacuum_step_hafnia_less_silica_eV": -1.412, "slab_gap_eV": 3.881, "highest_filled_state_shares": {"O": 0.96, "Si": 0.0, "Hf": 0.04, "Li": 0.0, "Ge": 0.0}, "lowest_empty_state_shares": {"O": 0.46, "Si": 0.0, "Hf": 0.53, "Li": 0.0, "Ge": 0.01}, "threshold_shift_V": -0.406, "largest_force_left_eV_per_angstrom": 0.1, "dopants": {"Ge": {"effective_coordination_number": 3.95, "oxygen_bond_angstrom": 1.749, "share_of_its_oxygens_on_Si": 0.25, "share_of_its_oxygens_on_Hf": 0.75}, "Li": {"effective_coordination_number": 3.13, "oxygen_bond_angstrom": 1.972, "share_of_its_oxygens_on_Si": 0.5, "share_of_its_oxygens_on_Hf": 0.75}}, "Si_O_Si_bridges": 44, "oxygens_on_one_Si": 8, "O_O_bonds": 0}, "structure_from_the_learned_potentials": {"cell_angstrom": [10.5, 10.5, 28.0], "elements": "O O O Si O O Si Si O O O O O O Si O O Si Si O O O Si O O Si Si Si Si O O O Si Si O O O O O O O O O Si O Si O O O O O O Si Si Si O Si O Si O Si O O Si O Si Si O O O O O O O Hf Hf O O O Hf O O O Hf O Hf Hf O O O O Hf O Hf O O Hf O Hf O Hf O O Hf O Hf O O O O O O Hf O O O O Hf Hf Hf O O O O O Hf O Hf O O O Hf Hf Hf O O Hf O Hf O O O O O Li Ge O Li O O O Ge O", "tags": "010101000100110001111001111100000010100001110011001100111000000011110011212111122111122221111111211112222122122221112211222111121211211221221121111111111", "positions_angstrom": [[1.491, 1.993, 9.052], [2.261, 4.331, 10.42], [9.067, 2.102, 5.547], [5.859, 9.566, 10.907], [9.126, 8.83, 7.704], [2.594, 6.062, 12.493], [10.117, 4.784, 8.428], [3.852, 3.66, 6.716], [1.049, 8.034, 7.771], [5.5, 8.22, 10.142], [8.272, 7.332, 5.704], [5.706, 0.946, 8.274], [7.497, 2.154, 9.941], [0.313, 10.174, 9.146], [5.2, 6.271, 7.33], [8.322, 10.027, 5.509], [3.523, 3.583, 8.276], [0.727, 0.93, 10.032], [2.139, 4.59, 11.998], [0.576, 4.442, 12.414], [8.99, 8.9, 12.48], [2.605, 4.09, 5.803], [10.39, 8.672, 8.707], [1.844, 0.467, 11.142], [9.348, 6.36, 12.027], [8.515, 2.238, 11.2], [7.848, 1.987, 14.043], [9.755, 4.872, 11.568], [1.323, 4.971, 6.178], [8.034, 4.657, 5.9], [4.728, 7.453, 6.324], [4.507, 6.543, 8.778], [7.152, 0.854, 9.025], [3.943, 8.838, 6.62], [2.974, 7.903, 10.665], [4.949, 4.838, 6.626], [10.131, 4.848, 9.999], [9.481, 3.463, 7.724], [6.614, 1.457, 5.828], [8.233, 0.871, 7.806], [0.058, 4.29, 5.438], [7.132, 10.147, 10.088], [3.68, 1.019, 12.981], [4.062, 7.931, 9.454], [1.112, 4.947, 7.806], [1.286, 8.006, 6.158], [9.965, 1.647, 10.749], [3.662, 2.263, 10.544], [4.82, 10.1, 6.193], [6.773, 6.34, 7.591], [8.591, 3.782, 11.711], [10.028, 7.921, 10.085], [9.26, 3.594, 6.107], [5.319, 1.043, 6.683], [2.69, 3.046, 9.514], [6.096, 9.386, 12.478], [3.387, 0.918, 11.372], [9.29, 6.03, 7.789], [9.034, 8.709, 6.08], [0.013, 8.662, 5.43], [8.076, 6.075, 6.707], [2.578, 8.879, 5.77], [1.52, 6.485, 5.681], [8.101, 0.973, 6.183], [7.699, 0.512, 14.755], [2.499, 7.659, 12.215], [9.938, 7.856, 11.715], [0.94, 8.062, 12.311], [3.565, 8.89, 8.199], [4.25, 2.17, 6.287], [4.479, 10.4, 10.806], [7.932, 1.439, 12.472], [6.913, 5.323, 21.863], [0.688, 6.397, 15.416], [4.201, 5.56, 21.963], [4.425, 9.938, 18.158], [5.158, 6.073, 14.775], [1.731, 1.538, 16.737], [3.362, 8.302, 13.455], [4.317, 1.657, 22.003], [8.225, 0.208, 22.005], [1.286, 1.931, 14.241], [2.282, 3.992, 18.567], [7.568, 9.32, 13.812], [9.177, 2.761, 14.482], [6.982, 7.25, 21.177], [1.418, 3.516, 20.394], [5.279, 7.273, 22.396], [10.498, 3.44, 21.982], [4.834, 7.926, 17.426], [10.066, 6.777, 17.689], [10.008, 7.854, 15.989], [7.307, 3.89, 18.766], [1.157, 5.501, 17.267], [8.308, 1.223, 19.637], [0.636, 9.436, 15.645], [9.575, 9.03, 21.798], [8.827, 9.137, 17.283], [4.202, 6.136, 18.169], [7.022, 6.814, 17.852], [0.105, 2.699, 15.827], [8.041, 8.008, 22.57], [8.328, 6.133, 20.032], [9.191, 5.06, 21.557], [5.708, 1.907, 20.57], [3.255, 2.882, 17.165], [2.731, 2.067, 20.921], [4.911, 5.347, 20.148], [0.964, 10.069, 18.414], [2.346, 4.973, 21.4], [2.995, 10.449, 22.162], [8.5, 8.964, 20.088], [6.403, 3.829, 20.415], [2.368, 6.594, 18.885], [3.371, 9.529, 19.803], [3.221, 9.625, 16.502], [10.274, 6.72, 22.043], [4.19, 8.887, 21.632], [4.137, 7.655, 15.294], [6.948, 8.491, 16.927], [4.648, 3.607, 22.477], [5.509, 10.468, 22.123], [8.036, 3.247, 21.461], [6.409, 10.113, 18.136], [8.18, 7.933, 15.148], [8.422, 5.33, 17.974], [10.067, 4.196, 17.214], [9.402, 1.752, 21.34], [3.998, 1.34, 18.173], [0.223, 0.302, 21.95], [3.062, 6.359, 16.472], [5.88, 4.347, 15.452], [6.845, 0.067, 20.497], [9.446, 0.163, 18.357], [9.625, 1.351, 16.918], [2.894, 7.3, 21.858], [1.704, 0.171, 20.429], [5.776, 8.901, 15.164], [1.31, 6.778, 20.651], [5.815, 8.721, 20.23], [0.367, 1.727, 19.815], [0.132, 5.096, 19.96], [0.852, 8.746, 20.766], [4.766, 4.384, 17.263], [1.928, 5.318, 14.559], [2.931, 2.298, 14.007], [7.537, 4.871, 16.201], [4.564, 9.889, 13.541], [3.06, 3.712, 12.973], [6.57, 2.941, 14.233], [1.808, 3.994, 15.966], [1.618, 10.306, 16.748], [4.088, 2.652, 15.288]]}, "structure_after_r2SCAN": {"cell_angstrom": [10.5, 10.5, 28.0], "elements": "O O O Si O O Si Si O O O O O O Si O O Si Si O O O Si O O Si Si Si Si O O O Si Si O O O O O O O O O Si O Si O O O O O O Si Si Si O Si O Si O Si O O Si O Si Si O O O O O O O Hf Hf O O O Hf O O O Hf O Hf Hf O O O O Hf O Hf O O Hf O Hf O Hf O O Hf O Hf O O O O O O Hf O O O O Hf Hf Hf O O O O O Hf O Hf O O O Hf Hf Hf O O Hf O Hf O O O O O Li Ge O Li O O O Ge O", "tags": "010101000100110001111001111100000010100001110011001100111000000011110011212111122111122221111111211112222122122221112211222111121211211221221121111111111", "positions_angstrom": [[1.491, 1.993, 9.052], [2.29, 4.275, 10.426], [9.067, 2.102, 5.547], [5.921, 9.513, 10.88], [9.126, 8.83, 7.704], [2.614, 5.979, 12.448], [10.117, 4.784, 8.428], [3.852, 3.66, 6.716], [1.049, 8.034, 7.771], [5.564, 8.185, 10.085], [8.272, 7.332, 5.704], [5.706, 0.946, 8.274], [7.508, 2.147, 9.94], [0.306, 10.166, 9.143], [5.2, 6.271, 7.33], [8.322, 10.027, 5.509], [3.523, 3.583, 8.276], [0.753, 0.912, 10.022], [2.16, 4.501, 12.002], [0.602, 4.311, 12.395], [8.972, 8.759, 12.451], [2.605, 4.09, 5.803], [10.39, 8.672, 8.707], [1.897, 0.417, 11.082], [9.417, 6.27, 12.025], [8.538, 2.174, 11.192], [7.88, 1.709, 13.982], [9.786, 4.776, 11.571], [1.323, 4.971, 6.178], [8.034, 4.657, 5.9], [4.728, 7.453, 6.324], [4.507, 6.543, 8.778], [7.152, 0.854, 9.025], [3.943, 8.838, 6.62], [3.031, 7.891, 10.684], [4.949, 4.838, 6.626], [10.135, 4.785, 9.997], [9.481, 3.463, 7.724], [6.614, 1.457, 5.828], [8.233, 0.871, 7.806], [0.058, 4.29, 5.438], [7.18, 10.128, 10.067], [3.755, 0.906, 12.891], [4.092, 7.936, 9.451], [1.112, 4.947, 7.806], [1.286, 8.006, 6.158], [10.002, 1.626, 10.74], [3.706, 2.21, 10.496], [4.82, 10.1, 6.193], [6.773, 6.34, 7.591], [8.613, 3.703, 11.742], [10.052, 7.876, 10.066], [9.26, 3.594, 6.107], [5.319, 1.043, 6.683], [2.71, 3.01, 9.504], [6.109, 9.279, 12.453], [3.449, 0.843, 11.291], [9.29, 6.03, 7.789], [9.034, 8.709, 6.08], [0.013, 8.662, 5.43], [8.076, 6.075, 6.707], [2.578, 8.879, 5.77], [1.52, 6.485, 5.681], [8.101, 0.973, 6.183], [7.723, 0.228, 14.676], [2.527, 7.578, 12.209], [9.974, 7.77, 11.691], [0.969, 7.996, 12.291], [3.565, 8.89, 8.199], [4.25, 2.17, 6.287], [4.541, 10.34, 10.71], [7.981, 1.28, 12.398], [7.013, 4.838, 21.787], [0.769, 6.023, 15.369], [4.301, 5.075, 21.887], [4.492, 9.546, 18.063], [5.229, 5.799, 14.694], [1.848, 1.146, 16.552], [3.403, 8.159, 13.462], [4.417, 1.172, 21.926], [8.325, -0.276, 21.929], [1.316, 1.7, 14.088], [2.333, 3.532, 18.496], [7.549, 9.016, 13.814], [9.201, 2.459, 14.474], [7.082, 6.766, 21.1], [1.519, 3.031, 20.318], [5.379, 6.788, 22.32], [10.598, 2.955, 21.906], [4.906, 7.557, 17.342], [10.12, 6.369, 17.62], [10.065, 7.458, 15.92], [7.397, 3.421, 18.682], [1.224, 5.113, 17.215], [8.412, 0.749, 19.565], [0.694, 9.037, 15.56], [9.675, 8.546, 21.722], [8.913, 8.719, 17.249], [4.326, 5.754, 18.083], [7.034, 6.394, 17.861], [0.174, 2.331, 15.747], [8.141, 7.524, 22.493], [8.428, 5.648, 19.956], [9.291, 4.575, 21.48], [5.808, 1.422, 20.493], [3.34, 2.498, 17.087], [2.831, 1.582, 20.844], [5.011, 4.862, 20.072], [1.118, 9.65, 18.298], [2.447, 4.488, 21.324], [3.096, 9.964, 22.086], [8.6, 8.479, 20.011], [6.503, 3.344, 20.338], [2.48, 6.129, 18.823], [3.487, 9.089, 19.716], [3.316, 9.247, 16.373], [10.374, 6.235, 21.966], [4.29, 8.402, 21.556], [4.189, 7.362, 15.241], [7.036, 8.068, 16.906], [4.748, 3.122, 22.401], [5.609, 9.983, 22.046], [8.136, 2.762, 21.385], [6.47, 9.701, 18.095], [8.235, 7.58, 15.096], [8.477, 4.896, 17.906], [10.135, 3.797, 17.15], [9.502, 1.267, 21.263], [4.042, 0.936, 18.084], [0.323, -0.182, 21.874], [3.15, 5.994, 16.398], [5.914, 4.055, 15.362], [6.945, -0.418, 20.42], [9.587, -0.249, 18.286], [9.78, 0.909, 16.829], [2.994, 6.816, 21.782], [1.804, -0.314, 20.353], [5.853, 8.581, 15.151], [1.41, 6.293, 20.575], [5.915, 8.236, 20.153], [0.457, 1.232, 19.731], [0.229, 4.614, 19.883], [0.952, 8.262, 20.689], [4.84, 4.013, 17.184], [2.12, 5.004, 14.601], [2.954, 2.128, 13.928], [7.572, 4.544, 16.132], [4.581, 9.76, 13.562], [3.063, 3.64, 13.02], [6.598, 2.651, 14.16], [1.887, 3.627, 15.915], [1.708, 9.922, 16.62], [4.147, 2.376, 15.196]]}, "run_times": ["melt and quench of 2 cells with the learned potential PET-MAD, 64 runs (153 atoms): 1,897 to 5,195 s each on 4 vCPUs (AMD EPYC, Intel Xeon).", "r²SCAN relaxation, 127 runs (153 atoms): 91 to 842 s each on 16 vCPUs (AMD EPYC, Intel Xeon).", "HSE06 single point, 4 runs (153 atoms): 380 to 517 s each on 16 vCPUs (AMD EPYC)."]}